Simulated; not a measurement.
{"material": "MoIr on 6H-SiC(0001)", "family": "contacts to silicon carbide", "design": {"semiconductor": "6H-SiC", "face": "(0001)", "contact": "MoIr"}, "name": "MoIr on 6H-SiC(0001)", "semiconductor": "6H-SiC", "semiconductor_face": "(0001)", "contact": "MoIr", "contact_structure": "relaxed from COD 1523679", "contact_space_group": "Pmma", "spin": "none, so any magnetic order is left out", "terminating_element": null, "segregated_element": null, "method": "Periodic cells of alternating semiconductor and contact, each with two interfaces and its own orientation of the contact, which takes the strain. The learned potential PET-MAD chose each cell's endings and arrangement. Our DFT code then relaxed all but the semiconductor's middle in r²SCAN (PAW, 480 eV). A barrier joins r²SCAN's Fermi level to the bulk's HSE06 band edges through the electrostatic potential in that middle, with spin–orbit coupling in the valence edge. It is the named face's, and the interface energy is the mean of that face's and the opposite one's. The interface energy is against the bulk semiconductor and the strained contact, whose strain energy is the learned potential's, at the chemical potentials given, which are in the middle of any range that is left free, and against the pure element for any added atoms. That with no reservoir has each cell at the potentials that favour it least, of those that the two crystals allow. A relaxation has settled once its forces are under 0.12 eV/Å and the next step promises under 0.03 eV, or once they are under 0.35 eV/Å and two steps have gained under 0.03 eV.", "check_against_measurements": {"summary": "This method failed its comparison with measurements on such contacts. Against 8 published barriers of cleanly laid or reacted contacts on bare 6H-SiC, it was 0.39 eV off (root mean square), and 0.18 eV too high on average. Seven more, on oxygen-covered 3C-SiC, were 0.71 eV too low. Over all 15, the difference between two contacts was 0.51 eV off, which is worse than the 0.41 eV of predicting none, and had the right sign in only 12 of 23 pairs that differ by 0.2 eV or more. Most compounds, and interface energies, are unchecked. The calculated gaps are 0.11 to 0.14 eV under the measured ones in Hara's thesis (Kyoto University). So these values are this method's, and aren't known to be a real contact's.", "properties": {}}, "notes": ["with one cell, the barrier is that of the arrangement found, and another search could give a different one", "on this polar face the barrier is rough, as the potential's slope in the semiconductor's middle is followed in a straight line to the face", "every interface is clean and at 0 K; the search lets the outer 3 to 4 Å of each crystal mix, which for a reactive metal can take up most or all of the contact, as that may be only 11 Å thick", "the search is short and can miss the lowest arrangement, and the barriers have no image lowering or band bending", "the k-mesh is shifted to leave out the zone's centre, so states at a band's very edge aren't sampled; a negative barrier means that the Fermi level lies in the band, and its size is rough", "VASP supplied the band edges' small steps from the k-mesh to the true extrema, and the spin–orbit shift", "the search could add or remove outer atoms, so the element that meets the contact needn't be the one that usually ends this face"], "electron_barrier_eV": 0.81, "hole_barrier_eV": 2.1, "hse06_band_gap_eV": 2.91, "interface_energy_J_per_m2": 1.26, "interface_energy_with_no_reservoir_J_per_m2": 1.95, "values_are": "means over the cells", "cells_without_a_result": 0, "barrier_standard_error_eV": 0.27, "barrier_standard_error_is": "from the 0.27 eV by which such a contact's cells usually scatter", "chemical_potentials_against_the_elements_eV": {"Si": -0.36, "C": -0.36, "Mo": -0.34, "Ir": -0.34}, "cells": [{"contact_face": "(001)", "contact_strains_percent": [4.1, -3.4], "area_angstrom2": 24.6, "formula": "C24Ir14Mo12Si28", "electron_barrier_eV": 0.81, "hole_barrier_eV": 2.1, "interface_energy_J_per_m2": 1.26, "rough_electron_barrier_at_the_opposite_face_eV": 1.16, "k_mesh": [6, 6, 1], "largest_force_eV_per_angstrom": 0.08, "relaxation_settled": true, "thickest_mixed_layer_angstrom": 0.5, "contact_atoms": 26, "contact_atoms_over_3.6_angstrom_from_the_semiconductors": 15, "structure_from_the_learned_potential": {"lattice_angstrom": [[0.0, 5.329, 0.0], [-4.615, -2.664, 0.0], [0.208, -1.789, 38.342]], "species": ["Ir", "Ir", "Mo", "Mo", "Mo", "Ir", "Ir", "Si", "Si", "Si", "C", "C", "C", "Si", "Si", "Si", "C", "C", "C", "Si", "Si", "Si", "C", "C", "C", "Si", "Si", "Si", "C", "C", "C", "Si", "Si", "Si", "C", "C", "C", "Si", "Si", "Si", "C", "C", "C", "Si", "Si", "Si", "C", "C", "C", "Si", "Si", "Si", "C", "C", "C", "Si", "Si", "Si", "Mo", "Si", "Ir", "Ir", "Ir", "Ir", "Mo", "Mo", "Mo", "Mo", "Ir", "Ir", "Ir", "Ir", "Mo", "Mo", "Mo", "Mo", "Ir", "Ir"], "cartesian_positions_angstrom": [[-4.446, 1.113, -14.105], [-2.154, 2.438, -13.885], [-2.165, -0.244, -13.415], [-4.481, -1.597, -13.28], [-0.049, 3.15, -11.634], [-1.832, 1.075, -11.225], [-2.678, 3.65, -11.209], [-4.544, -1.186, -9.785], [-3.427, 1.849, -9.716], [-1.247, 4.607, -9.7], [-4.606, -0.904, -7.892], [-3.104, 1.777, -7.857], [-1.524, -0.87, -7.849], [-1.539, 2.66, -7.279], [-3.08, -0.001, -7.249], [-4.615, -2.657, -7.185], [-3.08, -0.001, -5.354], [-0.001, 0.003, -5.319], [-1.538, 2.661, -5.371], [-0.002, 1.782, -4.714], [-1.543, 4.436, -4.718], [-3.073, 1.775, -4.717], [0.0, 1.776, -2.831], [-1.538, 4.441, -2.831], [-3.077, 1.776, -2.831], [-1.538, 0.888, -2.204], [-3.077, -1.776, -2.204], [0.0, 3.553, -2.204], [-1.538, 0.888, -0.317], [-3.077, -1.776, -0.317], [0.0, 3.553, -0.317], [-3.077, 0.0, 0.314], [0.0, 0.0, 0.314], [-1.538, 2.664, 0.314], [-3.077, 0.0, 2.206], [0.0, 0.0, 2.206], [-1.538, 2.664, 2.206], [-1.538, 0.888, 2.831], [-3.077, -1.776, 2.831], [0.0, 3.553, 2.831], [-1.535, 0.891, 4.722], [-3.077, -1.777, 4.722], [-0.002, 3.554, 4.722], [0.006, 1.781, 5.351], [-1.544, 4.445, 5.345], [-3.077, 1.771, 5.345], [-3.077, 1.767, 7.236], [-1.548, -0.882, 7.237], [-4.605, -0.881, 7.247], [-1.546, 2.669, 7.846], [-4.615, 2.658, 7.845], [-3.068, 0.007, 7.909], [-4.618, 2.656, 9.718], [-1.55, 2.669, 9.718], [-3.063, 0.012, 9.833], [-0.043, 1.753, 10.301], [-1.461, 4.392, 10.453], [-3.083, 1.872, 10.46], [-3.146, -0.054, 12.198], [-0.825, 1.351, 12.663], [-3.064, 2.566, 12.947], [-0.846, 4.058, 12.952], [-4.25, -0.683, 14.615], [-1.982, 0.626, 14.672], [-1.955, 3.309, 15.376], [-4.261, 1.974, 15.378], [-0.799, 1.309, 17.064], [-3.107, -0.029, 17.055], [-3.107, 2.642, 17.814], [-0.797, 3.971, 17.814], [-4.263, -0.695, 19.488], [-1.957, 0.638, 19.47], [-4.265, 1.974, 20.218], [-1.952, 3.295, 20.226], [-0.82, 1.3, 21.918], [-3.088, -0.026, 21.899], [-3.107, 2.602, 22.653], [-0.809, 3.993, 22.642]]}, "structure_relaxed_in_r2scan": {"lattice_angstrom": [[0.0, 5.329, 0.0], [-4.615, -2.664, 0.0], [0.232, -1.705, 38.263]], "species": ["Ir", "Ir", "Mo", "Mo", "Mo", "Ir", "Ir", "Si", "Si", "Si", "C", "C", "C", "Si", "Si", "Si", "C", "C", "C", "Si", "Si", "Si", "C", "C", "C", "Si", "Si", "Si", "C", "C", "C", "Si", "Si", "Si", "C", "C", "C", "Si", "Si", "Si", "C", "C", "C", "Si", "Si", "Si", "C", "C", "C", "Si", "Si", "Si", "C", "C", "C", "Si", "Si", "Si", "Mo", "Si", "Ir", "Ir", "Ir", "Ir", "Mo", "Mo", "Mo", "Mo", "Ir", "Ir", "Ir", "Ir", "Mo", "Mo", "Mo", "Mo", "Ir", "Ir"], "cartesian_positions_angstrom": [[-4.483, 1.037, -14.103], [-2.189, 2.376, -13.868], [-2.191, -0.313, -13.422], [-4.494, -1.672, -13.242], [-0.012, 3.113, -11.647], [-1.878, 1.078, -11.253], [-2.611, 3.649, -11.186], [-4.544, -1.227, -9.794], [-3.435, 1.869, -9.711], [-1.22, 4.638, -9.691], [-4.606, -0.897, -7.899], [-3.098, 1.786, -7.855], [-1.52, -0.862, -7.845], [-1.533, 2.667, -7.283], [-3.081, 0.005, -7.259], [-4.61, -2.649, -7.183], [-3.079, 0.002, -5.354], [0.002, 0.009, -5.314], [-1.535, 2.666, -5.367], [-0.0, 1.786, -4.717], [-1.542, 4.441, -4.722], [-3.07, 1.778, -4.722], [0.0, 1.776, -2.831], [-1.538, 4.441, -2.831], [-3.077, 1.776, -2.831], [-1.538, 0.888, -2.204], [-3.077, -1.776, -2.204], [0.0, 3.553, -2.204], [-1.538, 0.888, -0.317], [-3.077, -1.776, -0.317], [0.0, 3.553, -0.317], [-3.077, 0.0, 0.314], [0.0, 0.0, 0.314], [-1.538, 2.664, 0.314], [-3.077, 0.0, 2.206], [0.0, 0.0, 2.206], [-1.538, 2.664, 2.206], [-1.538, 0.888, 2.831], [-3.077, -1.776, 2.831], [0.0, 3.553, 2.831], [-1.536, 0.889, 4.722], [-3.078, -1.781, 4.722], [-0.004, 3.553, 4.722], [0.006, 1.779, 5.348], [-1.546, 4.443, 5.346], [-3.078, 1.767, 5.346], [-3.078, 1.763, 7.238], [-1.549, -0.885, 7.239], [-4.605, -0.883, 7.243], [-1.545, 2.664, 7.848], [-4.617, 2.658, 7.848], [-3.07, 0.002, 7.913], [-4.614, 2.66, 9.714], [-1.541, 2.663, 9.714], [-3.058, 0.008, 9.873], [-0.053, 1.743, 10.318], [-1.431, 4.373, 10.474], [-3.08, 1.898, 10.477], [-3.188, -0.064, 12.206], [-0.807, 1.311, 12.69], [-3.045, 2.495, 12.91], [-0.898, 4.111, 12.896], [-4.247, -0.673, 14.625], [-1.979, 0.631, 14.692], [-1.943, 3.306, 15.364], [-4.265, 1.997, 15.372], [-0.799, 1.311, 17.035], [-3.107, -0.038, 17.044], [-3.111, 2.656, 17.766], [-0.786, 3.961, 17.77], [-4.26, -0.694, 19.457], [-1.955, 0.644, 19.444], [-4.267, 1.974, 20.177], [-1.956, 3.298, 20.183], [-0.808, 1.306, 21.862], [-3.094, -0.013, 21.843], [-3.096, 2.602, 22.589], [-0.816, 4.019, 22.588]]}}], "notes_on_the_results": {"notes": ["the search could add or remove atoms at the chemical potentials given, as if from a reservoir, and the interface energy includes what that gained; had the two crystals been their only source, with pure elements left over, the same cells would give 1.95 J/m², or less if those elements reacted in turn"]}, "run_times": ["structure search with the learned potential PET-MAD, 5 runs (74 to 149 atoms): 371 to 602 s each on 16 vCPUs (AMD EPYC, Intel Xeon).", "r²SCAN relaxation in our DFT code (78 atoms): 101 s on 16 vCPUs (Intel Xeon).", "r²SCAN single point in our DFT code (78 atoms): 182 s on 16 vCPUs (Intel Xeon)."]}